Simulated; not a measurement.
{"molecule": "CH3CF2CH3", "what": "How 2,2-difluoropropane ionises, takes up an electron and breaks into ions, in the gas", "formula": "C3H6F2", "smiles": "CC(F)(F)C", "about": "Each species is calculated as one molecule in vacuum, in its lowest form found. Molecules are chosen to fill series, and some have never been made.", "series": ["The ions of fluoropropanes, in the gas", "Ions by the loss of F from fluoropropanes, in the gas", "Ions by the loss of CH3 from fluoropropanes, in the gas", "Ions by the loss of H from fluoropropanes, in the gas"], "method": {"program": "PySCF 2.15.1, with density fitting. Our own code converges most of its orbitals, by direct minimisation, moves the atoms, and does some of its sums in a faster order.", "structures": "Relaxed in ωB97X-D3(BJ) and def2-TZVP (def2-SVP on C and H past 12 atoms), with core potentials beyond Kr, and with diffuse s and p functions for an anion. Differences of its forces gave the harmonic vibrations. Hirshfeld's charges and spins rest on spherical, spin-restricted Hartree–Fock atoms in their ground configurations, with fractional fillings.", "search": "A neutral's shapes, conformers and spins were searched with the learned potential OrbMol-v2, and then with DFT. Each ion was relaxed in its likely spins, first in def2-SVP, from the neutral's structure, from forms that the potential proposed and, with up to 8 atoms, from stretched and bent ones. It's the lowest form that any start reached, even if its bonds changed. Other isomers weren't searched for, and may lie lower.", "energies": "Differences of single points on those structures, with all electrons and scalar relativity (X2C), in x2c-TZVPPall with diffuse s, p and d functions (on H, x2c-TZVPall with a diffuse s). Each electronic state is the lowest found in ωB97X-D3(BJ), and the other methods start from it. Open shells are unrestricted, and so is a singlet where that was found to lower it. The main method is ωB97M-V, whose VV10 term is added after convergence, and B2GP-PLYP is a double hybrid. Each species has the spin that is lowest in ωB97M-V, unless all three other functionals put another lower. PBE0, and r²SCAN more so, tend to spread a hole or an extra electron too widely, which makes such ions too stable. An anion counts only if it holds its electron, in ωB97M-V and at its own structure, since the energy of one that doesn't depends on the basis.", "CCSD(T)": "On BHandHLYP's determinant of the same state, in x2c-QZVPPall with diffuse s to f functions (on H, x2c-TZVPPall with diffuse s and p). The empty orbitals are cut to the natural ones with fillings over about 10⁻⁴, and MP2 adds the rest. The valence is correlated, with the outer core of groups 1 to 12 and the filled d shell of groups 13 and 14. It isn't extrapolated to a complete basis.", "shared_terms": "Every method's value includes the same spin–orbit shift, from two-component X2C with Boettger's screening, in a split-valence basis, with 30% exact and 70% non-collinear Slater exchange, whose spin part is scaled where a transition metal's spin would otherwise change. In tests that scaling itself lowered a state by up to 0.14 eV (2% of an ionisation energy), and which states had it isn't recorded. The shift can also miss much of a degenerate level's lowering, which matters most in small radicals of heavy metals. Adiabatic values and thresholds are for 0 K, with the same unscaled zero-point energies. Vertical ones have none. An affinity is positive where the anion lies below the neutral.", "neutrals_whose_search_was_refined_in_PBE0-D3(BJ)_in_dft": ["CH3"]}, "checks_against_measurements": ["On 58 measured vertical ionisation energies of main-group molecules (all closed-shell, and mostly halides, hydrides and organics), ωB97M-V is off by a mean of 0.14 eV (1.3%), which passes the limit of 3% that was set beforehand, as do its trends. Its mean signed error is -0.7%, and its largest is 0.64 eV. Its differences between related molecules are 8% off, and 123 of the 123 that are clearly not zero have the right sign. The other methods' mean errors are PBE0-D3(BJ) 2.6% on 58, r²SCAN-D4 3.9% on 58, B2GP-PLYP-D3(BJ) 1.5% on 58, CCSD(T) 0.8% on 57.", "On 34 measured adiabatic ionisation energies of main-group molecules (mostly small hydrides, halides and alkyls, and none of Ga, In, Sn or Zn), ωB97M-V is off by a mean of 0.16 eV (1.6%), which passes the limit of 3% that was set beforehand, as do its trends. Its mean signed error is -1.5%, and its largest is 0.49 eV. Its differences between related molecules are 6% off, and 62 of the 63 that are clearly not zero have the right sign. The other methods' mean errors are PBE0-D3(BJ) 2.0% on 52, r²SCAN-D4 2.6% on 52, B2GP-PLYP-D3(BJ) 1.4% on 52, CCSD(T) 0.7% on 52. Cases that ωB97M-V was probably fitted to don't count for it.", "On 16 measured thresholds of dissociative ionisation (of halomethanes, three hydrides and three carbonyls), ωB97M-V is off by a mean of 0.25 eV (2.1%), which passes the limit of 3% that was set beforehand, as do its trends. Its mean signed error is -2.1%, and its largest is 0.86 eV. Its differences between related molecules are 8% off, and 20 of the 21 that are clearly not zero have the right sign. The other methods' mean errors are PBE0-D3(BJ) 0.8% on 16, r²SCAN-D4 2.1% on 16, B2GP-PLYP-D3(BJ) 4.0% on 16, CCSD(T) 1.0% on 14.", "Vertical affinities and the other thresholds have no check of their own."], "check_of_the_search": "120 of these molecules, of up to 25 atoms, were drawn at random and calculated again from other starts, with twice the search. Of 63 main-group ones, 59 kept their ionisation energies and adiabatic affinity within 0.05 eV (about 0.5% of an ionisation energy), and in 1 a value changed by over 0.2 eV or only one search found the ion. Of 57 with a transition metal, 54 kept their ionisation energies and adiabatic affinity within 0.05 eV (about 0.5% of an ionisation energy), and in none a value changed by over 0.2 eV or only one search found the ion.", "check_in_a_second_code": "Psi4 1.11 repeated ωB97M-V's single points for 56 small molecules drawn at random, from its own first guess and with no search for the electronic state. Of 99 adiabatic ionisation energies and affinities, 88 agree within 0.02 eV (about 0.2% of an ionisation energy, or 1% of an affinity), and 9 differ by over 0.1 eV. In 8 of those Psi4's total energies are the higher, as they would be if it stopped in a higher state. The median difference is 0.3 meV. ", "ionisation": {"vertical_ionisation_energy": {"eV": {"ωB97M-V": 12.0, "PBE0-D3(BJ)": 11.81, "r²SCAN-D4": 11.51, "B2GP-PLYP-D3(BJ)": 12.1, "CCSD(T)": 12.31}, "agreement": "They agree on its sign, and span 0.80 eV (7% of ωB97M-V's).", "of_which_eV": {"spin–orbit": 0.0}}, "adiabatic_ionisation_energy": {"eV": {"ωB97M-V": 11.07, "PBE0-D3(BJ)": 10.94, "r²SCAN-D4": 10.75, "B2GP-PLYP-D3(BJ)": 11.12, "CCSD(T)": 11.26}, "agreement": "They agree on its sign, and span 0.51 eV (5% of ωB97M-V's).", "of_which_eV": {"zero-point": -0.1, "spin–orbit": 0.0}}, "the_ion's_relaxation_from_the_neutral's_structure_in_ωB97M-V_eV": -0.82, "the_orbital_that_is_emptied_in_ωB97M-V": {"percent_on": {"C 2p": 50, "F 2p": 39, "H 1s": 6}, "rms_radius_Å": 1.6, "without_that_electron_it_is_a": "doublet"}}, "attachment": {"notes": ["At the neutral's structure, CH3CF2CH3⁻ isn't bound in these calculations, so no vertical affinity is given.", "No form of CH3CF2CH3⁻ was found that holds its electron and lies less than 1 eV above CH3CF2CH3, in ωB97X-D3(BJ) and without zero-point energy."]}, "breaking": {"a_threshold_is": "The least energy that an electron has to bring, for two parts at rest in their lowest forms. An ion can appear later than that, since no barrier or rate of breaking is calculated, and attachment happens only at the molecule's resonances, which aren't calculated either. A negative threshold means that the step gives out energy. To break a bond into neutrals or an ion pair, an electron usually has to excite the molecule first, which can take several eV more than the energy given. Only the breaks that are listed were calculated, and another, such as one within a ligand or the loss of H2 or HX, may need less.", "breaks": [{"parts": [{"species": "CH3CFCH3", "spins": {"CH3CFCH3": "doublet", "CH3CFCH3⁺": "singlet", "CH3CFCH3⁻": "singlet"}, "in_ωB97M-V_eV": {"adiabatic ionisation energy": 6.97, "adiabatic electron affinity": 0.16}}, {"species": "F", "name": "fluorine atom", "spins": {"F": "doublet", "F⁺": "triplet", "F⁻": "singlet"}, "in_ωB97M-V_eV": {"adiabatic ionisation energy": 17.43, "adiabatic electron affinity": 3.34}}], "thresholds": [{"bond dissociation energy at 0 K": "CH3CF2CH3 → CH3CFCH3 + F", "eV": {"ωB97M-V": 5.24, "PBE0-D3(BJ)": 5.02, "r²SCAN-D4": 5.03, "B2GP-PLYP-D3(BJ)": 5.11, "CCSD(T)": 5.22}, "agreement": "They agree on its sign, and span 0.22 eV (4% of ωB97M-V's).", "of_which_eV": {"zero-point": -0.16, "spin–orbit": 0.0}}, {"dissociative ionisation": "e⁻ + CH3CF2CH3 → CH3CFCH3⁺ + F + 2 e⁻", "eV": {"ωB97M-V": 12.21, "PBE0-D3(BJ)": 12.13, "r²SCAN-D4": 12.16, "B2GP-PLYP-D3(BJ)": 12.2, "CCSD(T)": 12.36}, "agreement": "They agree on its sign, and span 0.23 eV (2% of ωB97M-V's).", "of_which_eV": {"zero-point": -0.15, "spin–orbit": 0.0}, "dissociation_energy_of_CH3CF2CH3⁺_into_these_in_ωB97M-V_eV": 1.13}, {"dissociative ionisation": "e⁻ + CH3CF2CH3 → CH3CFCH3 + F⁺ + 2 e⁻", "eV": {"ωB97M-V": 22.67, "PBE0-D3(BJ)": 22.45, "r²SCAN-D4": 22.55, "B2GP-PLYP-D3(BJ)": 22.48, "CCSD(T)": 22.55}, "agreement": "They agree on its sign, and span 0.22 eV (1% of ωB97M-V's).", "of_which_eV": {"zero-point": -0.16, "spin–orbit": 0.0}, "dissociation_energy_of_CH3CF2CH3⁺_into_these_in_ωB97M-V_eV": 11.59}, {"dissociative attachment": "e⁻ + CH3CF2CH3 → CH3CFCH3⁻ + F", "eV": {"ωB97M-V": 5.08, "PBE0-D3(BJ)": 5.07, "r²SCAN-D4": 5.06, "B2GP-PLYP-D3(BJ)": 5.04, "CCSD(T)": 5.03}, "agreement": "They agree on its sign, and span 0.05 eV (1% of ωB97M-V's).", "of_which_eV": {"zero-point": -0.23, "spin–orbit": 0.0}}, {"dissociative attachment": "e⁻ + CH3CF2CH3 → CH3CFCH3 + F⁻", "eV": {"ωB97M-V": 1.9, "PBE0-D3(BJ)": 1.8, "r²SCAN-D4": 1.74, "B2GP-PLYP-D3(BJ)": 1.76, "CCSD(T)": 1.88}, "agreement": "They agree on its sign, and span 0.16 eV (8% of ωB97M-V's).", "of_which_eV": {"zero-point": -0.16, "spin–orbit": 0.0}}, {"ion pair": "e⁻ + CH3CF2CH3 → CH3CFCH3⁺ + F⁻ + e⁻", "eV": {"ωB97M-V": 8.87, "PBE0-D3(BJ)": 8.91, "r²SCAN-D4": 8.88, "B2GP-PLYP-D3(BJ)": 8.84, "CCSD(T)": 9.02}, "agreement": "They agree on its sign, and span 0.18 eV (2% of ωB97M-V's).", "of_which_eV": {"zero-point": -0.15, "spin–orbit": 0.0}}]}, {"parts": [{"species": "CH3CF2", "name": "1,1-difluoroethyl radical", "spins": {"CH3CF2": "doublet", "CH3CF2⁺": "singlet", "CH3CF2⁻": "singlet"}, "in_ωB97M-V_eV": {"adiabatic ionisation energy": 7.62, "adiabatic electron affinity": 0.76}}, {"species": "CH3", "name": "methyl radical", "spins": {"CH3": "doublet", "CH3⁺": "singlet", "CH3⁻": "singlet"}, "in_ωB97M-V_eV": {"adiabatic ionisation energy": 9.74, "adiabatic electron affinity": 0.05}}], "thresholds": [{"bond dissociation energy at 0 K": "CH3CF2CH3 → CH3CF2 + CH3", "eV": {"ωB97M-V": 4.1, "PBE0-D3(BJ)": 3.9, "r²SCAN-D4": 3.69, "B2GP-PLYP-D3(BJ)": 3.95, "CCSD(T)": 4.08}, "agreement": "They agree on its sign, and span 0.41 eV (10% of ωB97M-V's).", "of_which_eV": {"zero-point": -0.3, "spin–orbit": 0.0}}, {"dissociative ionisation": "e⁻ + CH3CF2CH3 → CH3CF2⁺ + CH3 + 2 e⁻", "eV": {"ωB97M-V": 11.71, "PBE0-D3(BJ)": 11.66, "r²SCAN-D4": 11.48, "B2GP-PLYP-D3(BJ)": 11.71, "CCSD(T)": 11.84}, "agreement": "They agree on its sign, and span 0.36 eV (3% of ωB97M-V's).", "of_which_eV": {"zero-point": -0.28, "spin–orbit": 0.0}, "dissociation_energy_of_CH3CF2CH3⁺_into_these_in_ωB97M-V_eV": 0.64}, {"dissociative ionisation": "e⁻ + CH3CF2CH3 → CH3CF2 + CH3⁺ + 2 e⁻", "eV": {"ωB97M-V": 13.83, "PBE0-D3(BJ)": 13.89, "r²SCAN-D4": 13.84, "B2GP-PLYP-D3(BJ)": 13.73, "CCSD(T)": 13.89}, "agreement": "They agree on its sign, and span 0.16 eV (1% of ωB97M-V's).", "of_which_eV": {"zero-point": -0.26, "spin–orbit": 0.0}, "dissociation_energy_of_CH3CF2CH3⁺_into_these_in_ωB97M-V_eV": 2.76}, {"dissociative attachment": "e⁻ + CH3CF2CH3 → CH3CF2⁻ + CH3", "eV": {"ωB97M-V": 3.34, "PBE0-D3(BJ)": 3.43, "r²SCAN-D4": 3.2, "B2GP-PLYP-D3(BJ)": 3.35, "CCSD(T)": 3.35}, "agreement": "They agree on its sign, and span 0.23 eV (7% of ωB97M-V's).", "of_which_eV": {"zero-point": -0.38, "spin–orbit": 0.0}}, {"dissociative attachment": "e⁻ + CH3CF2CH3 → CH3CF2 + CH3⁻", "eV": {"ωB97M-V": 4.05, "PBE0-D3(BJ)": 3.97, "r²SCAN-D4": 3.82, "B2GP-PLYP-D3(BJ)": 4.0, "CCSD(T)": 4.03}, "agreement": "They agree on its sign, and span 0.23 eV (6% of ωB97M-V's).", "of_which_eV": {"zero-point": -0.33, "spin–orbit": 0.0}}, {"ion pair": "e⁻ + CH3CF2CH3 → CH3CF2⁺ + CH3⁻ + e⁻", "eV": {"ωB97M-V": 11.66, "PBE0-D3(BJ)": 11.74, "r²SCAN-D4": 11.61, "B2GP-PLYP-D3(BJ)": 11.75, "CCSD(T)": 11.79}, "agreement": "They agree on its sign, and span 0.18 eV (2% of ωB97M-V's).", "of_which_eV": {"zero-point": -0.31, "spin–orbit": 0.0}}]}, {"parts": [{"species": "CH3CF2CH2", "spins": {"CH3CF2CH2": "doublet"}, "notes": ["Its ions weren't calculated here."]}, {"species": "H", "name": "hydrogen atom", "spins": {"H": "doublet", "H⁺": "singlet", "H⁻": "singlet"}, "in_ωB97M-V_eV": {"adiabatic ionisation energy": 13.45, "adiabatic electron affinity": 0.76}}], "thresholds": [{"bond dissociation energy at 0 K": "CH3CF2CH3 → CH3CF2CH2 + H", "eV": {"ωB97M-V": 4.44, "PBE0-D3(BJ)": 4.29, "r²SCAN-D4": 4.21, "B2GP-PLYP-D3(BJ)": 4.35, "CCSD(T)": 4.45}, "agreement": "They agree on its sign, and span 0.24 eV (5% of ωB97M-V's).", "of_which_eV": {"zero-point": -0.41, "spin–orbit": 0.0}}, {"dissociative ionisation": "e⁻ + CH3CF2CH3 → CH3CF2CH2 + H⁺ + 2 e⁻", "eV": {"ωB97M-V": 17.89, "PBE0-D3(BJ)": 17.93, "r²SCAN-D4": 17.82, "B2GP-PLYP-D3(BJ)": 17.93, "CCSD(T)": 18.05}, "agreement": "They agree on its sign, and span 0.23 eV (1% of ωB97M-V's).", "of_which_eV": {"zero-point": -0.41, "spin–orbit": 0.0}, "dissociation_energy_of_CH3CF2CH3⁺_into_these_in_ωB97M-V_eV": 6.82}, {"dissociative attachment": "e⁻ + CH3CF2CH3 → CH3CF2CH2 + H⁻", "eV": {"ωB97M-V": 3.68, "PBE0-D3(BJ)": 3.71, "r²SCAN-D4": 3.54, "B2GP-PLYP-D3(BJ)": 3.85, "CCSD(T)": 3.73}, "agreement": "They agree on its sign, and span 0.31 eV (8% of ωB97M-V's).", "of_which_eV": {"zero-point": -0.41, "spin–orbit": 0.0}}]}], "notes": ["Some or all of the channels that give an ion of CH3CF2CH2 are missing here, and they may need much less than those given."]}, "structures": [{"species": "CH3CF2CH3", "spin": "singlet", "starts_relaxed": {"by the learned potential": 16, "by DFT": 1}, "in_ωB97X-D3(BJ)": {"parts": [{"part": "CH3", "count": 1, "distances_Å": {"C–H": [1.091, 1.091, 1.091]}, "Hirshfeld_charge_e": 0.04}, {"part": "C", "count": 1, "distances_Å": {"C–C": 1.51}, "Hirshfeld_charge_e": 0.12}, {"part": "F", "count": 2, "distances_Å": {"C–F": 1.378}, "Hirshfeld_charge_e": -0.1}, {"part": "CH3", "count": 1, "distances_Å": {"C–C": 1.51, "C–H": [1.091, 1.091, 1.091]}, "Hirshfeld_charge_e": 0.04}], "zero_point_energy_eV": 2.404, "atoms_Å": "C 0.000 0.000 0.000; C 1.200 -0.154 -0.905; F 1.345 -1.487 -1.222; F 0.939 0.484 -2.097; C 2.511 0.359 -0.358; H -0.881 -0.403 -0.500; H 0.167 -0.543 0.931; H -0.162 1.055 0.223; H 3.296 0.195 -1.097; H 2.431 1.426 -0.146; H 2.762 -0.173 0.561"}}, {"species": "CH3CF2CH3⁺", "spin": "doublet", "⟨S²⟩_in_ωB97M-V": 0.75, "starts_relaxed": {"by the learned potential": 32, "by DFT": 2}, "in_ωB97X-D3(BJ)": {"parts": [{"part": "CH3", "count": 1, "distances_Å": {"C–H": [1.088, 1.088, 1.1]}, "Hirshfeld_charge_e": 0.26, "Hirshfeld_spin": 0.11}, {"part": "C", "count": 1, "distances_Å": {"C–C": 1.499}, "Hirshfeld_charge_e": 0.26, "Hirshfeld_spin": 0.21}, {"part": "F", "count": 2, "distances_Å": {"C–F": 1.294}, "Hirshfeld_charge_e": 0.05, "Hirshfeld_spin": 0.1}, {"part": "CH3", "count": 1, "distances_Å": {"C–C": 1.917, "C–H": [1.086, 1.086, 1.088]}, "Hirshfeld_charge_e": 0.39, "Hirshfeld_spin": 0.48}], "zero_point_energy_eV": 2.306, "atoms_Å": "C 0.000 0.000 0.000; C 1.170 0.016 -0.937; F 1.902 -1.049 -1.008; F 1.008 0.568 -2.097; C 2.384 1.244 -0.106; H -0.708 -0.700 -0.467; H 0.291 -0.382 0.977; H -0.459 0.984 0.066; H 3.168 1.191 -0.860; H 1.782 2.148 -0.082; H 2.570 0.739 0.837"}}], "run_times": ["search over shapes, conformers and spins, with the learned potential OrbMol-v2, 4 runs (7 to 11 atoms): 14 to 24 s each on 4 vCPUs (AMD EPYC).", "ωB97X-D3(BJ) relaxations of a neutral species, with its vibrations, and its single points in four functionals and with spin–orbit coupling, and its ions at that structure, its Hartree–Fock orbitals and its dipole in small fields, in PySCF, 6 runs (1 to 11 atoms): 6 to 557 s each on 4 vCPUs (AMD EPYC).", "CCSD(T) in a quadruple-zeta basis, in PySCF, 10 runs (7 to 11 atoms): 32 to 695 s each on 8 vCPUs (AMD EPYC, Intel Xeon).", "search over the ions' shapes, conformers and spins, with the learned potential OrbMol-v2, 4 runs (4 to 11 atoms): 24 to 72 s each on 4 vCPUs (AMD EPYC).", "ωB97X-D3(BJ) relaxations of a cation, with its vibrations, and its single points in four functionals and with spin–orbit coupling, in PySCF, 6 runs (1 to 11 atoms): 4 to 772 s each on 4 vCPUs (AMD EPYC, Intel Xeon).", "ωB97X-D3(BJ) relaxations of an anion, in PySCF (11 atoms): 190 s on 4 vCPUs (AMD EPYC).", "ωB97X-D3(BJ) relaxations of an anion, with its vibrations, and its single points in four functionals and with spin–orbit coupling, in PySCF, 5 runs (1 to 10 atoms): 4 to 424 s each on 4 vCPUs (AMD EPYC).", "CCSD(T) in a quadruple-zeta basis, in PySCF, 9 runs (1 to 4 atoms): 4 to 14 s each on 4 vCPUs (AMD EPYC).", "ωB97X-D3(BJ) relaxations of a neutral species, with its vibrations, and its single points in four functionals and with spin–orbit coupling, in PySCF (10 atoms): 406 s on 4 vCPUs (AMD EPYC)."]}